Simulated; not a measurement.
{"formula": "AgSnF5", "space_group": "C2/c", "property": "elastic stiffness", "method": {"name": "r²SCAN, from the stresses under small strains with the atoms relaxed, at 0 K", "program": "dft", "known_error": "In our tests of r²SCAN on semiconductors and insulators without moments, the bulk modulus was typically 6% from the measured one (167 crystals), and the shear modulus 4%, mostly too high (57)."}, "notes": ["The values leave out spin–orbit coupling.", "The remaining notes are on the crystal's structure and ground state.", "r²SCAN puts Cu's and Ag's filled d levels too high, so such a compound's gap is typically 1 to 2 eV too narrow, and can close."], "caution": "Some of these results are doubtful; see the notes after them.", "structure": {"cell": {"a": 9.196, "b": 6.722, "c": 8.168, "beta": 113.82}, "sites": [["Ag", "4e", 0, 0.5148, 0.25], ["Sn", "4a", 0, 0, 0], ["F", "4e", 0, 0.9694, 0.25], ["F", "8f", 0.0455, 0.2842, 0.503], ["F", "8f", 0.2248, 0.0607, 0.1089]], "relaxed_in": "r²SCAN", "starting_structure": "a calculated one from the Open Quantum Materials Database"}, "values": {"bulk_modulus_GPa": null, "shear_modulus_GPa": null, "young_modulus_GPa": null, "poisson_ratio": null, "elastically_stable": null, "elastic_constants_GPa": null, "density_g_per_cm3": 4.62}, "ground_state": {"method": "r²SCAN", "program": "dft", "energy_above_hull_meV_per_atom": 2, "magnetic_order": "none"}, "notes_on_the_results": {"notes": ["A strain of about 1% moves atoms by up to 0.72 Å, too far for the stresses to be taken as linear in it, so there are no reliable elastic constants. The crystal is very soft along that motion, or unstable. Atoms of the site F3, counting that element's sites in the structure's order, move furthest, one of them roughly along b, under the strain ε₅ = −1.5%, ε₆ = +1.5% (x along a and y in the plane of a and b).", "A linear fit to the stresses all the same gives, in GPa, C₁₁ = 21.9, C₁₂ = −8.3, C₁₃ = 11.6, C₂₂ = 33.5, C₂₃ = 10.0, C₃₃ = 72.1, C₄₄ = 6.1, C₅₅ = 15.6, C₆₆ = 8.5, C₁₅ = 7.2, C₂₅ = −14.2, C₃₅ = −19.9, C₄₆ = −4.2 (atoms relaxed under strains of about 1%, x along a and y in the plane of a and b). Hill's mean of those gives a bulk modulus of 12.9 GPa and a shear modulus of 9.2 GPa. These numbers may be far off, and don't count as results.", "The remaining notes are on the crystal's structure and ground state.", "The crystal's relaxation moved far from the starting structure."]}, "run_times": {"this_property": ["r²SCAN relaxation in a fixed cell for the elastic constants, 8 runs (14 atoms, 75 k-points): from 8 s (5 steps) to 35 s (12 steps) on 16 vCPUs (AMD EPYC), summing to 2.6 min."]}}